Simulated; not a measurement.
{"formula": "MnFeGa", "space_group": "Pnma", "property": "magnetic ground state among collinear orders", "method": {"name": "r²SCAN", "program": "dft", "known_error": "On metals of V to Ni other than oxides and halides in our tests, it told rightly whether a magnet has a net moment or is an antiferromagnet in 82 of 96, made strong magnets' net moments 14% too large on average, and gave moments to 13 of 22 that have no magnetic order. Its competing phases and elements may have used one too. Put on one zero, their energies agreed within 0.13 meV per atom in nine of ten, but about one magnetic run in fifty ended in another state."}, "notes": ["The moments are spins alone, and a site's is that within a sphere whose radius is about 0.4 of its atom's shortest bond.", "Moments that are too large can reverse the polarisation's sign, as they do in iron.", "r²SCAN puts the magnetic metals Cr, Fe and Co too low in energy beside many of their compounds, so one that has been made can seem unstable, most of all where that element is among its competing phases.", "In our tests r²SCAN made most magnetic metals' net moments too large, a few by over half. A weak moment can be several times too large, and even a large one may not be real.", "r²SCAN's large moments on Mn made several metals' volumes over 5% too large in our tests."], "caution": "Some of these results are doubtful; see the notes after them.", "structure": {"cell": {"a": 4.999, "b": 4.115, "c": 7.698}, "sites": [["Mn", "4c", 0.1133, 0.25, 0.1782], ["Fe", "4c", 0.1366, 0.25, 0.52], ["Ga", "4c", 0.1817, 0.25, 0.8499]], "relaxed_in": "r²SCAN", "starting_structure": "a calculated one from the Open Quantum Materials Database"}, "values": {"magnetic_order": "ferromagnetic", "kind_of_order_is_decided_in_this_method": true, "net_moment_μB_per_formula_unit": 5.74, "magnetisation_T": 1.69, "site_moments_μB": {"Mn": 3.38, "Fe": 2.63, "Ga": -0.13}, "spin_polarisation_at_fermi_level_percent": -27, "list_of_orders": [{"order": "parallel spins", "energy_meV_per_magnetic_atom": 0}, {"order": "spins opposed in 1/4 of the Fe–Fe pairs at 2.49 Å, none of the Fe–Mn pairs at 2.63 Å, 1/4 at 2.70 Å and half of the Fe–Fe pairs at 4.33 Å", "energy_meV_per_magnetic_atom": 111}, {"order": "spins opposed in half of the Fe–Fe pairs at 2.49 Å, none of the Fe–Mn pairs at 2.63 Å, half at 2.70 Å and all of the Fe–Fe pairs at 4.33 Å", "energy_meV_per_magnetic_atom": 114}, {"order": "spins opposed in all of the Fe–Fe pairs at 2.49 Å, all of the Fe–Mn pairs at 2.63 Å, none at 2.70 Å and none of the Fe–Fe pairs at 4.33 Å", "energy_meV_per_magnetic_atom": 234}, {"order": "Fe opposed to Mn (spins opposed in none of the Fe–Fe pairs at 2.49 Å, all of the Fe–Mn pairs at 2.63 Å, all at 2.70 Å and none of the Fe–Fe pairs at 4.33 Å)", "energy_meV_per_magnetic_atom": 270}]}, "ground_state": {"method": "r²SCAN", "program": "dft", "energy_above_hull_meV_per_atom": 13}, "notes_on_the_results": {"notes": ["By their coarse meshes of k-points, the list's energies can be several meV off.", "The polarisation is averaged over about 0.1 eV, and is negative since it favours the minority spin.", "This is the lowest state found from 17 collinear starts. The list's distances and energies, per Mn or Fe atom, are from rougher runs with fewer k-points, on the structure relaxed from parallel spins. With the two compared states relaxed and with the full k-points, the best other state of short period lies 96 meV per Mn or Fe atom higher. An order that turns over less often, as with two layers up and two down, lies closer to parallel spins, at +88 meV per Mn or Fe atom with the full k-points, but isn't counted as the best other state. The list leaves out further states, from +116 up."]}}